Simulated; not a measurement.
{"formula": "Ag2AuGa8", "space_group": "C2/m", "property": "relaxed structure and formation energy", "method": {"name": "r²SCAN", "program": "dft", "known_error": "On alloys and other crystals with few anions or none in our tests, it missed measured formation enthalpies by 0.05 eV per atom and volumes by 1.5% on average. Its competing phases and elements may have used any of our builds. Put on one zero, their energies agreed within 0.13 meV per atom in nine of ten, but about one magnetic run in fifty ended in another state."}, "notes": ["DFT took every step of the relaxation. No distortion of lower symmetry was looked for, except any that an order of spins or orbitals brings, so the crystal may be unstable against one.", "The values with spin–orbit coupling rest on a further run, with no atom moved. All the others leave it out.", "The hull is built from a list of measured and predicted phases of these elements, in the same method. Most of those were relaxed by a learned potential and then loosely by DFT, which in a few left the potential's cell as it was.", "In our tests the cohesive energies of 22 transition metals missed by 0.4 eV per atom on average, and a compound carries its elements' errors in proportion.", "The states at the Fermi level are averaged over about 0.1 eV.", "A label such as Ga1 counts that element's sites, in the structure's order.", "The formation energy is relative to fcc Ag, fcc Au and α-Ga.", "Our list of phases has no other structure of this formula, so none was compared."], "caution": "Some of these results are doubtful; see the notes after them.", "values": {"formation_energy_eV_per_atom": 0.041, "energy_above_hull_meV_per_atom": 105, "cohesive_energy_eV_per_atom": 2.86, "band_gap_eV": 0.0, "states_at_fermi_level_per_eV_per_atom": 0.29, "unenhanced_sommerfeld_coefficient_mJ_per_K2_per_mol_of_atoms": 0.69, "density_g_per_cm3": 7.9, "volume_Å3_per_atom": 18.55, "magnetic_order": "none", "formation_energy_with_spin_orbit_eV_per_atom": 0.036, "band_gap_with_spin_orbit_eV": 0.0, "states_at_fermi_level_with_spin_orbit_per_eV_per_atom": 0.29, "dimensions_of_bonding": 3, "is_polar": false, "nearest_neighbours_Å": {"Ga–Ga": 2.58, "Au–Ga": 2.61, "Ag–Ga": 2.75}, "neighbours": {"Ag": "10 Ga at 2.75 to 3.10 Å and 1 Ag at 2.85 Å", "Au": "8 Ga (2 at 2.61, 4 at 2.64 and 2 at 2.79 Å)", "Ga1": "1 Au at 2.61 Å, 4 Ag (2 at 2.75 and 2 at 3.08 Å) and 5 Ga at 2.76 to 3.21 Å", "Ga2": "7 Ga (4 at 2.64 to 2.71 and 3 at 3.14 to 3.15 Å), 1 Au at 2.79 Å and 2 Ag at 2.82 Å", "Ga3": "7 Ga (5 at 2.58 to 2.81 and 2 at 3.21 Å) and 3 Ag (1 at 2.77 and 2 at 3.10 Å)", "Ga4": "5 Ga (4 at 2.64 to 2.71 and 1 at 3.09 Å), 2 Au at 2.64 Å and 1 Ag at 3.00 Å"}, "lowest_mixture_of_other_formulas": [{"formula": "Ga", "share_of_atoms": 0.485}, {"formula": "AuGa2", "space_group": "Fm-3m", "share_of_atoms": 0.273, "formation_energy_eV_per_atom": -0.225, "structure_is_from": "the Materials Project"}, {"formula": "Ag3Ga", "space_group": "R3", "share_of_atoms": 0.242, "formation_energy_eV_per_atom": -0.014, "structure_is_by_analogy": true}], "energy_above_that_mixture_meV_per_atom": 105, "lower_form_from_a_second_start": {"space_group": "Immm", "cell": {"a": 4.001, "b": 6.408, "c": 15.874}, "sites": [["Ag", "4i", 0, 0, 0.3542], ["Au", "2a", 0, 0, 0], ["Ga", "4h", 0, 0.2208, 0.5], ["Ga", "4j", 0.5, 0, 0.2288], ["Ga", "8l", 0, 0.2082, 0.1432]]}}, "structure": {"cell": {"a": 13.646, "b": 4.289, "c": 7.312, "beta": 107.48}, "sites": [["Ag", "4i", 0.3965, 0, 0.3796], ["Au", "2a", 0, 0, 0], ["Ga", "4i", 0.0576, 0, 0.3737], ["Ga", "4i", 0.1746, 0, 0.8753], ["Ga", "4i", 0.2643, 0, 0.6023], ["Ga", "4i", 0.3823, 0, -0.0376]], "relaxed_in": "r²SCAN", "before_relaxation": {"source": "a calculated one from the Alexandria database", "space_group": "C2/m", "cell": {"a": 15.183, "b": 4.492, "c": 6.82, "beta": 114.52}, "sites": [["Ag", "4i", 0.3303, 0, 0.3347], ["Au", "2a", 0, 0, 0], ["Ga", "4i", 0.0768, 0, 0.4447], ["Ga", "4i", 0.1722, 0, 0.9501], ["Ga", "4i", 0.3009, 0, 0.7054], ["Ga", "4i", 0.4733, 0, 0.1925]]}}, "notes_on_the_results": {"notes": ["The crystal's relaxation moved far from the starting structure.", "Started from a learned potential's guess instead, DFT relaxes the crystal into another form, with space group Immm and 18.50 Å³ per atom, which is 8 meV per atom lower, and which the energy above the hull doesn't count.", "Neighbours in that form: Ag has 8 Ga (2 at 2.71, 4 at 2.74 and 2 at 2.82 Å). Au has 8 Ga (4 at 2.64 and 4 at 2.68 Å) [distorted cube]. Ga1 has 2 Au at 2.68 Å, 2 Ag at 2.71 Å and 5 Ga (1 at 2.83 and 4 at 3.06 Å). Ga2 has 6 Ga at 2.76 Å and 2 Ag at 2.82 Å. Ga3 has 1 Au at 2.64 Å, 6 Ga (1 at 2.67, 3 at 2.76 and 2 at 3.06 Å) and 2 Ag at 2.74 Å.", "The other values and the later notes are of the crystal, and not of that form.", "No moments survive from a start with parallel spins."]}, "run_times": {"relaxation_and_ground_state": ["The learned potential PET-MAD, first guess at the structure, which DFT may not use (11 atoms): 17 s on 4 vCPUs (Intel Xeon).", "r²SCAN single point, 4 runs (11 atoms): from 10 s (200 k-points, light settings) to 31 s (160 k-points, light settings) on 4 vCPUs (Intel Xeon), summing to 66 s.", "r²SCAN single point, 3 runs (11 atoms): from 12 s (200 k-points, spin-polarised, light settings) to 28 s (525 k-points) on 16 vCPUs (Intel Xeon), summing to 56 s.", "r²SCAN relaxation, 7 runs (11 atoms): from 16 s (64 k-points, 12 steps) to 68 s (200 k-points, 16 steps) on 16 vCPUs (Intel Xeon), summing to 3.9 min.", "r²SCAN single point with band energies (11 atoms, 225 k-points, bands at 333 k-points): 30 s on 16 vCPUs (Intel Xeon).", "r²SCAN single point with density of states (11 atoms, 108 k-points, 864-point k-mesh for the density of states): 21 s on 16 vCPUs (Intel Xeon).", "r²SCAN+SOC single point with density of states (11 atoms, 108 k-points, 864-point k-mesh for the density of states): 62 s on 16 vCPUs (Intel Xeon).", "Together these used 1.9 vCPU-hours."]}}